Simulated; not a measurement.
{"formula": "U3Rh3Sb4", "space_group": "I-43d", "property": "Mössbauer parameters", "of": {"nucleus": "121Sb"}, "method": {"name": "r²SCAN", "program": "dft", "known_error": "In our tests its isomer shifts missed 16 measured ones by 0.5 mm/s on average, and its quadrupole couplings missed 83 measured ones of various elements, three of them Sb's, by 10% in the median."}, "notes": ["The parameters are for atoms at rest. Velocities are for the γ ray of 37.13 keV. The coupling is eQVzz, for the ground level's tabulated quadrupole moment Q of −543 mb (Stone, IAEA, INDC(NDS)-0833, 2021).", "The hyperfine field rests on the calculated magnetic order, leaves out its orbital and dipolar parts, and isn't given as a value. At Sb in Pd₂MnSb it was 15% too large (Phys. Rev. C 13, OSTI 7362589).", "The isomer shift is against InSb, from the density at the nucleus by a straight line that is fitted to the measured shifts of 16 sites. In our tests that line put InSb itself at +0.47 mm/s, and not at zero. How well it ranks similar crystals hasn't been tested.", "Spin–orbit coupling is left out, which can move the gradients at and beside U and Sb. In our tests it moved some heavy elements' by next to nothing, and Bi's in Bi₂Se₃ by over half.", "The gradients are those of the magnetic state, whose order, uneven filling of the orbitals or slight distortion can give a site a gradient or an asymmetry that the structure's symmetry forbids.", "A range runs over a site's atoms, which the magnetic state makes differ.", "The remaining notes are on the crystal's structure and ground state.", "A partly filled 5f shell has several states in r²SCAN, and a calculation can end in one that is up to 0.1 eV per atom above the lowest, with another gap and another ranking of the magnetic orders. In our tests, r²SCAN's volumes for metals with moments on uranium ran from 4% too small to 7% too large.", "DFT can miss strong correlation in the 5f bands of uranium, so the real states at the Fermi level may be quite different.", "r²SCAN can give a metal moments that are too large, or that the real one lacks, and can choose the wrong order."], "caution": "The crystal's structure or ground state is in some doubt; see the notes after the results.", "structure": {"cell": {"a": 9.674}, "sites": [["U", "12a", 0.375, 0, 0.25], ["Rh", "12b", 0.875, 0, 0.25], ["Sb", "16c", 0.0817, 0.0817, 0.0817]], "relaxed_in": "r²SCAN", "starting_structure": "a calculated one from the Materials Project"}, "values": {"sites": {"Sb": {"isomer_shift_mm_per_s": {"from": 0.95, "to": 1.05}, "quadrupole_coupling_mm_per_s": {"from": 1.31, "to": 1.64}, "Vzz_1e21_V_per_m2": {"from": -3.74, "to": -2.98}, "asymmetry": {"from": 0.0, "to": 0.16}, "contact_hyperfine_field_T": null}}}, "ground_state": {"method": "r²SCAN", "program": "dft", "energy_above_hull_meV_per_atom": 0, "magnetic_order": "antiferromagnetic", "kind_of_order_is_decided_in_this_method": false}, "notes_on_the_results": {"notes": ["At Sb the calculation gives a contact hyperfine field of size 4.0 to 7.4 T.", "By Löwdin's projections, Sb's valence shell holds 1.48 s and 3.37 p electrons, of which the p orbital along the axis of Vzz holds 1.16 electrons, and the two across it 1.10 each on average. These counts move charge from anions to cations, so they compare only between sites with like neighbours, and to about 0.03 electron. In our tests an imbalance of under 0.2 electron followed the gradient poorly. In a few test crystals an s electron was worth about −19 mm/s of shift, and a p electron +1.", "The remaining notes are on the crystal's structure and ground state.", "The ground state's moments on uranium are the spins alone, without the orbital moments that spin–orbit coupling brings. The real moments on uranium, and their order, may be quite different, and in many such metals they vanish.", "The magnetic order is undecided, since the lowest states are too close to rank with confidence.", "In its magnetic order, a distortion strains the crystal by up to 0.3% and shifts atoms by up to 0.02 Å, which is averaged out in the structure that is given."]}, "run_times": {"this_property": ["r²SCAN single point with electric field gradients, with its SCF unconverged, 2 runs (20 atoms, spin-polarised): 11 min (6×6×6 k-mesh) and 23 min (8×8×8 k-mesh) on 16 vCPUs (AMD EPYC).", "r²SCAN single point with electric field gradients, 2 runs (20 atoms, spin-polarised): 13 min (6×6×6 k-mesh) and 38 min (8×8×8 k-mesh) on 32 vCPUs.", "r²SCAN single point, with its SCF unconverged (20 atoms, 6×6×6 k-mesh, spin-polarised): 10 min on 16 vCPUs (AMD EPYC).", "r²SCAN single point (20 atoms, 6×6×6 k-mesh, spin-polarised): 14 min on 32 vCPUs (AMD EPYC).", "Together these used 46 vCPU-hours."]}}